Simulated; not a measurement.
{"formula": "Ca2MgAu2Al3", "space_group": "Cm", "property": "electric field gradients and quadrupole couplings", "method": {"name": "r²SCAN", "program": "dft", "known_error": "These runs use's own PAW data, which differ from the ground state's."}, "notes": ["The gradients are for atoms at rest. Vzz is the tensor's principal value of largest size. A coupling is the size of eQVzz/h, for the isotope's tabulated quadrupole moment Q (Stone, IAEA, INDC(NDS)-0833, 2021). A site's number counts its element's sites in the structure's order.", "Spin–orbit coupling is left out, which can move the gradients at and beside Au. In our tests it moved some heavy elements' by next to nothing, and Bi's in Bi₂Se₃ by over half."], "caution": "Some of these results are doubtful; see the notes after them.", "values": {"sites": {"Ca1": {"Vzz_1e21_V_per_m2": 3.02, "asymmetry": 0.82, "isotope": "43Ca", "quadrupole_coupling_size_MHz": 2.97, "highest_NQR_line_MHz": 0.592}, "Ca2": {"Vzz_1e21_V_per_m2": 2.66, "asymmetry": 0.93, "isotope": "43Ca", "quadrupole_coupling_size_MHz": 2.62, "highest_NQR_line_MHz": 0.511}, "Mg": {"Vzz_1e21_V_per_m2": 0.97, "asymmetry": 0.96, "isotope": "25Mg", "quadrupole_coupling_size_MHz": 4.69, "highest_NQR_line_MHz": 1.25}, "Au1": {"Vzz_1e21_V_per_m2": -13.4, "asymmetry": 0.91, "Vzz_axis": "along b", "isotope": "197Au", "quadrupole_coupling_size_MHz": 178, "highest_NQR_line_MHz": 100}, "Au2": {"Vzz_1e21_V_per_m2": 9.21, "asymmetry": 0.24, "Vzz_axis": "at 45° to its shortest bond (to Al)", "isotope": "197Au", "quadrupole_coupling_size_MHz": 122, "highest_NQR_line_MHz": 61.5}, "Al1": {"Vzz_1e21_V_per_m2": 1.88, "asymmetry": 0.8, "isotope": "27Al", "quadrupole_coupling_size_MHz": 6.67, "highest_NQR_line_MHz": 1.82}, "Al2": {"Vzz_1e21_V_per_m2": 1.84, "asymmetry": 0.05, "isotope": "27Al", "quadrupole_coupling_size_MHz": 6.53, "highest_NQR_line_MHz": 1.96}, "Al3": {"Vzz_1e21_V_per_m2": 0.9, "asymmetry": 0.4, "isotope": "27Al", "quadrupole_coupling_size_MHz": 3.19, "highest_NQR_line_MHz": 0.931}}}, "structure": {"cell": {"a": 10.501, "b": 4.349, "c": 7.367, "beta": 90.88}, "sites": [["Ca", "2a", 0, 0, 0], ["Ca", "2a", 0.1313, 0, 0.5117], ["Mg", "2a", 0.4177, 0, 0.3132], ["Au", "2a", 0.2791, 0, 1], ["Au", "2a", 0.8457, 0, 0.5215], ["Al", "2a", 0.4154, 0, 0.7066], ["Al", "2a", 0.7099, 0, 0.8179], ["Al", "2a", 0.7196, 0, 0.2015]], "relaxed_in": "r²SCAN", "starting_structure": "a calculated one from the Open Quantum Materials Database"}, "ground_state": {"method": "r²SCAN", "program": "dft", "energy_above_hull_meV_per_atom": 10, "magnetic_order": "none"}, "notes_on_the_results": {"notes": ["By Löwdin's projections in the DFT code, Au1's d orbitals hold 9.57 electrons, and dxy + dx²−y² − (dxz + dyz)/2 − dz² is +0.04, with z along the axis of Vzz; Au2's d orbitals hold 9.61 electrons, and dxy + dx²−y² − (dxz + dyz)/2 − dz² is −0.01, with z along the axis of Vzz. These counts move charge from anions to cations, so they compare only between sites with like neighbours, and to about 0.03 electron. A positive imbalance makes Vzz more positive, but uneven p orbitals, which aren't counted, often outweigh it.", "The gradient at Au1 and Au2 is less sure than the known error says. Those of linear gold(I) were 11 to 38% too small, and those of square-planar gold(III) up to 1.9 mm/s off, most of all where the measured one is near zero.", "At Ca1, Ca2, Mg, Al1, Al2 and Al3, a coarser mesh of k-points may change the gradient by up to a quarter, or by 0.04 × 10²¹ V/m² where it is small.", "Where the asymmetry is near 1, Vzz's sign and axis say little."]}, "run_times": {"this_property": ["r²SCAN single point with electric field gradients (8 atoms, 2,520 k-points): 4.5 min on 4 vCPUs (Intel Xeon).", "r²SCAN single point with electric field gradients on a coarser k-mesh as a check (8 atoms, 1,080 k-points): 2.5 min on 4 vCPUs (Intel Xeon).", "r²SCAN single point (8 atoms, 540 k-points): 16 s on 16 vCPUs (AMD EPYC).", "Together these used 32 vCPU-minutes."]}}